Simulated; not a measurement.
{"step": "SiHCl3* → SiCl3* + H*", "covered_by": "CH2CHCH2*, 2 in the cell, or 1.7 a nm²", "face": "NiSi(111)", "about": "Part of a network of reactions for the thermal atomic layer deposition of NiSi on itself. The slab was cut from the crystal at rev-vdW-DF2's lattice (a = 5.156, b = 3.364, c = 5.600 Å), and is 8.2 Å thick, with its lowest 57% of atoms held and Ni and Si outermost. In rev-vdW-DF2 it had the lowest surface energy, by only 1 to 3%, of 39 endings of 9 low-index faces that aren't polar, each in its smallest cell, at chemical potentials midway between those of the film's equilibria with its two neighbouring solids. In rev-vdW-DF2's tests of this slab with Cl, CO and an adatom, a finer k-mesh than the energies' moved an energy of adsorption by up to 0.01 eV (0.8%), a wider cell (where the site was the same) by 0.009 eV (0.7%), and more held layers by 0.03 eV (2.3%), where the percentages are of those energies' mean size.", "method": "Plane-wave PAW DFT in our DFT code. rev-vdW-DF2 made the structures and vibrations, from starts that learned potentials proposed, and r²SCAN+rVV10, optB88-vdW and RPBE are single points on those structures. optB88-vdW is close kin to rev-vdW-DF2, so their agreement shows little. RPBE has no dispersion, so it binds large fragments too weakly, to the slab and to each other. A star marks what is adsorbed. Energies are electronic, with no zero-point energy unless they say so. PET-MAD ran with D3 dispersion. The slab is Ni42Si48, with its lowest 51 atoms held, in a cell of 1.16 nm² by 25 Å, with a dipole correction. Its k-mesh is 2×2 shifted for structures and 3×3 shifted for energies, which are extrapolated from a Gaussian smearing of 0.2 eV. Each energy had a search for lower electronic states. rev-vdW-DF2's also tested for a magnet, and the other methods have spin only where it found one. In a bond or a structure the slab's atoms are marked (s) and the layer's (l), and z is from the slab's highest atom under the layer alone. Atoms count as bonded within 1.22 times the sum of their covalent radii plus 0.1 Å, and hollows of different stacking aren't told apart. Wavenumbers are with the slab held still, so by the reduced mass the stretch of a bond to one of its atoms is too low, by up to about half where that atom is much the lighter. The layer is held still too, so the stretch of a heavy atom's bond to one of its light atoms can be several times too low. The layer's copies are spectators, and whatever the equation names is added to them. Every structure has that same count, which stay whole on the slab but are arranged anew, and its energy is taken against the layer alone, as its own search arranged it, which needn't be the lowest way. What is added can squeeze the spectators into the rest of a small cell, which can cost more than on a wide face at this coverage. Only a metal atom that is added, bare or in a complex, may bond to spectators, and not if one of its ligands is their like. Any other bond to one counts as another species, and so as another step. Whether such a layer would form, or last at a process's temperature, isn't tested here. Each reactant and product is at its lowest found, in a cell of its own with the whole layer. But SiHCl3* was sought by landing the free molecule, so a lower form may lie behind a barrier. A path may pass through such a form, and the values still count from the given one.", "the_layer_alone_in_rev-vdW-DF2": {"copies_by_their_bonds": {"C to 1 Si (×3)": 2}}, "search": "The learned potential PET-MAD began 18 scans and 40 guesses with the bonds half made, tried tops in 112 further arrangements of the spectators, and refined the lowest. DFT tried 1 of its lowest paths, and a lower one may exist. Moves between sites, of the spectators too, are taken to be faster than the step.", "known_errors": ["Against 15 barriers of small molecules on Ru, Rh, Ir and NiAl, derived from measurements (three are those of functionals that match molecular beams, one of them RPBE), the mean absolute error was 0.41 eV (46% of the mean size) in rev-vdW-DF2, 0.50 (55%) in r²SCAN+rVV10, 0.35 (39%) in optB88-vdW and 0.16 (18%) in RPBE. On average rev-vdW-DF2 put the 7 from the gas 0.56 eV (77%) too low, the 5 splittings on the surface 0.29 eV (31%) too low and the 3 recombinations 0.28 eV (22%) too high. In rev-vdW-DF2, 29 differences between them of over 0.2 eV (0.87 on average) were 58% off, and 86% had the right sign. So rev-vdW-DF2 missed our pass mark (0.2 eV and 25%, with differences under 50% off and 85% right in sign). RPBE met it. Trends between faces are barely tested. No measured case had a halogen, a precursor or a large ligand, or was on Mo or a silicide.", "That check is of clean faces. Among spectators only two values were checked, water's binding among O on Ru and CO's barrier to burning among O on Rh (with 0.44 of a layer, against the measured 0.5), and the mean absolute error was 0.18 eV (20% of the mean size) in rev-vdW-DF2, 0.33 (37%) in r²SCAN+rVV10, 0.18 (21%) in optB88-vdW and 0.27 (30%) in RPBE. These are too few for a pass.", "A lower arrangement may exist. A fragment that is no step's reactant has seldom had such a start.", "Of 161 random states and tops on covered faces, a search twice as long from another seed found one lower by over 0.1 eV for 29 (18%), by 1.12 eV at most, and only a higher one for 25. It found one for 1 of the 2 that had none.", "In 14 random cases with no spin in the narrower cells, VASP's r²SCAN+rVV10 gave the saddles' heights over their two ends within 0.008 eV of this program's on average (1.0% of their mean size), and 0.04 eV at worst."], "outcome": "The top is a saddle that was converged on DFT's forces, with a negative curvature along its mode. DFT relaxations from its two sides gave the structures before and after it. Those could stop at 0.05 eV/Å, so either may be a shelf and no true minimum.", "top_above_the_reactants_eV": {"covered": {"rev-vdW-DF2": 0.17, "r²SCAN+rVV10": 0.12, "optB88-vdW": 0.26, "RPBE": 0.44, "range": "0.32 eV, 129% of their mean size (0.14 eV without RPBE)"}, "clean": {"rev-vdW-DF2": 0.3, "r²SCAN+rVV10": 0.28, "optB88-vdW": 0.36, "RPBE": 0.51}}, "top_above_the_free_molecule_eV": {"covered": {"rev-vdW-DF2": -0.27, "r²SCAN+rVV10": -0.34, "optB88-vdW": -0.32, "RPBE": 0.7, "range": "1.04 eV, 255% of their mean size (0.07 eV without RPBE)", "signs": "differ, but only by RPBE's"}, "clean": {"rev-vdW-DF2": -0.11, "r²SCAN+rVV10": -0.15, "optB88-vdW": -0.13, "RPBE": 0.72}}, "rise_of_the_top_from_the_clean_face_eV": {"rev-vdW-DF2": -0.16, "r²SCAN+rVV10": -0.19, "optB88-vdW": -0.18, "RPBE": -0.02, "range": "0.17 eV, 124% of their mean size (0.03 eV without RPBE)", "signs": "too near zero to tell"}, "rates": {"about": "By transition-state theory, at kT/h over the highest in free energy of the top and the two sides, with no tunnelling, diffusion or count of equivalent paths. Where two fragments meet, a constant is per site, and is to be multiplied by both coverages. The adsorbate's atoms vibrate harmonically on a rigid slab, with imaginary modes and those under 50 cm⁻¹ raised to that, which understates the entropy of what is loosely bound. They leave out the layer's own vibrations and the entropy of its arrangements. The products apart have no energy here, so no rise to them is counted.", "°C": [200, 300, 400], "forward": {"rev-vdW-DF2_zero_point_change_to_the_top_eV": -0.03, "rev-vdW-DF2_prefactor_over_the_top_at_300_°C_per_s": "5.9e+11", "log10_rate_constant_per_s": {"rev-vdW-DF2": [10.3, 10.6, 10.8], "r²SCAN+rVV10": [10.8, 11.0, 11.1], "optB88-vdW": [9.3, 9.8, 10.1], "RPBE": [7.4, 8.2, 8.7], "range": [3.4, 2.8, 2.4], "range_without_RPBE": [1.5, 1.2, 1.0]}}, "from_the_gas": {"about": "Of an ideal gas that is trapped at every collision, and then either leaves or takes this step, on 15 sites a nm². It assumes a free way to where the path begins, which may be a ready hole in the layer, so the real chance may be orders of magnitude lower.", "collisions_per_site_and_s_at_10_Pa": [6900.0, 6300.0, 5800.0], "log10_chance_per_collision_if_the_way_in_is_free": {"rev-vdW-DF2": [-1.5, -1.9, -2.1], "r²SCAN+rVV10": [-0.9, -1.3, -1.6], "optB88-vdW": [-1.1, -1.5, -1.8], "RPBE": [-11.9, -10.4, -9.4], "range": [11.0, 9.1, 7.8], "range_without_RPBE": [0.6, 0.6, 0.5]}}}, "in_rev-vdW-DF2": {"apart": {"SiHCl3*": "it lies clear of the slab", "H*": "H to 1 Si"}, "along_the_path": {"before": {"eV_against_the_top_on_the_structures_mesh": -0.12, "parting_Si2–H3_Å": 1.49, "bonded": "no bond to the slab"}, "top": {"eV_against_the_top_on_the_structures_mesh": 0.0, "parting_Si2–H3_Å": 1.56, "bonded": "Si to 1 Ni; H to 1 Ni"}, "after": {"eV_against_the_top_on_the_structures_mesh": -0.65, "parting_Si2–H3_Å": 2.83, "bonded": "Si to 1 Ni and 1 Si; H to 1 Ni and 1 Si"}}, "at_the_top": {"bonds_to_the_slab_Å": {"Si2–Ni(s)": [2.8], "H3–Ni(s)": [1.63]}, "own_bonds_Å": {"Cl1–Si2": 2.07, "Si2–H3": 1.56, "Si2–Cl4": 2.06, "Si2–Cl5": 2.06}, "bader_charge_e": -0.11, "bader_charges_e": {"Cl1": -0.72, "Si2": 2.63, "H3": -0.55, "Cl4": -0.73, "Cl5": -0.74}, "work_function_eV": {"the_layer_alone": 4.2, "with_it": 4.33}, "wavenumbers_cm-1": "78i 23 30 40 86 101 159 172 204 405 507 534 549 1177 1656", "to_the_nearest_spectators_Å": ["Si2–H(l) 2.90", "Cl4–H(l) 3.13"], "structure_Å": "Cl1 0.00 0.00 3.91; Si2 -1.42 -0.78 2.63; H3 -0.46 -1.00 1.41; Cl4 -2.05 -2.59 3.37; Cl5 -3.01 0.52 2.71; Ni(s) -1.00 -1.04 -0.13; H(l) 0.70 -2.72 2.28; H(l) -4.23 -4.38 2.00"}}, "notes": ["In RPBE the reactant lies above the free molecule at this structure, so barriers and rates from that state mean little there."], "doubts": ["The barrier to getting through the layer from the gas has no estimate here, and may be what limits this step."], "run_times": ["a search for a fragment's layers with the learned potential PET-MAD (154 atoms): 4,420 s on 16 vCPUs (AMD EPYC).", "anneals by molecular dynamics, and relaxations with a learned potential, and not DFT (106 atoms): 54 s on one shared H100.", "relaxations with a learned potential, and not DFT (106 atoms): 1 s on one shared H100.", "rev-vdW-DF2 relaxation of a slab in our DFT code, 3 runs (106 atoms): 57 to 127 s each on 16 vCPUs (AMD EPYC).", "rev-vdW-DF2 single point on a slab in our DFT code, with a search for lower electronic states, 4 runs (106 to 111 atoms): 37 to 597 s each on 16 vCPUs (AMD EPYC, Intel Xeon).", "a search for a fragment's poses with the learned potential PET-MAD (95 atoms): 574 s on 16 vCPUs (AMD EPYC).", "a search for a step's saddles with the learned potential PET-MAD, 2 runs (95 to 111 atoms): 1,332 to 2,115 s each on 16 vCPUs (AMD EPYC, Intel Xeon).", "a search for a fragment's poses among spectators with the learned potential PET-MAD (111 atoms): 358 s on 16 vCPUs (Intel Xeon).", "rev-vdW-DF2 search for a saddle and its ends in our DFT code, with the learned potential PET-MAD choosing the steps (111 atoms): 1,039 s on 16 vCPUs (Intel Xeon).", "r²SCAN+rVV10 single point on a slab in our DFT code, with a search for lower electronic states, 2 runs (106 to 111 atoms): 218 to 353 s each on 16 vCPUs (Intel Xeon).", "optB88-vdW single point on a slab in our DFT code, with a search for lower electronic states, 2 runs (106 to 111 atoms): 77 to 78 s each on 16 vCPUs (AMD EPYC, Intel Xeon).", "RPBE single point on a slab in our DFT code, with a search for lower electronic states, 2 runs (106 to 111 atoms): 63 to 105 s each on 16 vCPUs (AMD EPYC, Intel Xeon).", "rev-vdW-DF2 force constants of an adsorbate by finite differences in our DFT code (111 atoms): 602 s on 16 vCPUs (Intel Xeon)."]}